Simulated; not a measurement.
{"film": "amorphous In–Ge oxide (In:Ge = 5:1)", "atoms_in_a_cell": {"In": 50, "Ge": 10, "O": 95}, "method": "Plane-wave PAW calculations in our DFT code, on periodic amorphous cells of 52 to 72 metal atoms, which a learned potential quenched and r²SCAN relaxed. The other methods are single points there, and the nuclei are at rest. DD-PBE0 has 1/ε∞ of exact exchange, and HISS is a double range-separated hybrid. DD-RSH-CAM has Thomas and Fermi's range here, counting any filled outer d shells, which isn't fitted to ε(q) as the published method's is. In the gaps that share is 0.26 and that range 1.27 Å⁻¹, while for ε∞ DD-PBE0's share is 1.11 over r²SCAN's ε∞ of the cell. The structures are from the one k-point (¼, ¼, ¼), and the levels and masses from a 2×2×2 mesh that includes Γ. Permittivities are by perturbation theory, with the field on a shifted 2×2×2 mesh in r²SCAN, and at that one k-point in DD-PBE0, which lowered a hybrid's ε∞ by 1% in a cell of InGaZnO₄. The middle of the smooth cutoff is at 540 eV, or 510 in the hybrids and 570 in TASK, and the ageing's trials were at 330.", "film's_making": "The film is modelled by 6 cubic and periodic cells of 155 atoms, with no surface and no hydrogen of their own. They're fully oxidised (In at +3, Ge at +4), so no cation dopes them, and they have no carriers. A learned potential cooled each from a melt, at 30 K/ps from 1,900 to 700 K, at no pressure. Its cations began mixed at random, and cells so small can't show whether they would separate. 1 more of this film's cells was dropped for beginning to crystallise. r²SCAN relaxed the cells to zero pressure, though a cube keeps a shear stress, mostly of 1 to 2 GPa, and aged them: it put a vacancy (neutral, and +2) or a proton at each O, or a hydride beside each metal atom, relaxed, undid that and relaxed again, and kept forms that were over 0.04 eV lower with no O–O or metal–metal bond. A wider search can still find lower ones. A sputtered or ALD film isn't made so, and its structure may differ.", "definitions": "The gap is from the highest filled level to the lowest empty one. The former is a localised tail state, so it isn't a Tauc gap. An edge's zero is the electrostatic potential within 0.5 Å of the O nuclei, less the free atom's, as a mean. It depends on the PAW datasets, so only changes between films in one method mean anything. Those aren't band offsets, since the zero moves with O's neighbours, as a core level does. The mass is the mean of three at the conduction band's minimum, with no carriers. The ions' part is harmonic and at fixed strain, and one soft mode can raise it greatly, so a film's is its cells' median. A metal atom is bonded to each O within 2.65 Å for In and 2.35 Å for Ge. The number of atoms that a state is spread over is the inverse of the sum of their shares' squares. Bragg strength is the mean of the three largest |⟨exp(ik·r)⟩|², and crystal-like atoms are counted by Steinhardt's q₆, each for the more ordered of the cations and the anions. A cell that passed 0.35 or 25% was dropped.", "known_errors": "The following tests are of the same methods in amorphous In–Ga–Zn oxides, and not in this film. In one cell of InGaZnO₄, Γ alone gave gaps within 0.05 eV (1.1%) of this mesh's in r²SCAN, TASK, HSE06, PBE0, DD-RSH-CAM and G₀W₀, and finer meshes raised r²SCAN's ε∞ by 0.4%. G₀W₀'s gap there, at Γ, was 21% wider from HSE06 than from r²SCAN. Before any ageing, eight cells of InGaZnO₄ that were three times as large had mean gaps at Γ 11 ± 4% narrower in r²SCAN and 7 ± 2% in HSE06 than eight of 168 atoms (with standard errors). So the gap isn't converged in size, probably since a larger cell holds a deeper tail state. In r²SCAN those cells were 1.3 ± 0.8% denser, and their mean bonds 0.1 to 0.2% longer. For ten cells drawn at random across the films, r²SCAN in VASP (at 600 eV, with its own PAW datasets) gave gaps at Γ 1.2 to 2.7% narrower than our DFT code's, and pressures of 0.8 to 1.1 GPa, which our DFT code's stiffnesses turn into 0.8 to 1.2% more volume. With harder datasets, at 750 eV and Γ alone, one of them had −0.6 GPa.", "lab_check": "Measured amorphous oxides with Sn, Si or Mg were compared with the nearest of our films, or with a mean of two. Films with W, Al, Hf or any other added cation weren't checked, nor were any masses, edges or permittivities. Four densities, of In–Si and In–Sn oxides, were 7.2% off in r²SCAN (root mean square), and their changes by 60% of the measured ones, which misses our bars of 5 and 50%. In–Si's three were 5 to 9% too high and In–Sn's 4% too low, but they were measured in different ways. With no bar set, ours were 16 and 21% denser than an ALD Sn–Zn oxide and SnO₂ from solution. The peaks of nine In–O, Sn–O and Zn–O bond lengths were 0.8% off (root mean square), within our bar of 2%. Against six measured gaps of oxides with Sn or Mg, HSE06's were 17 to 45% too narrow (31% on average), which misses our bar of 15%, r²SCAN's 63% and TASK's 36%, while DD-RSH-CAM's were on average 18% too wide. HISS's and DD-PBE0's were 12 and 15% off, either way (root mean squares). No method gave the changes from film to film better than guessing none, though the papers' ways of reading a gap differ by about as much as their films do. A measured gap is an extrapolated onset, which leaves out the tail states that set these.", "cell": 6, "structure_in_r²SCAN": {"cube's_side_Å": 12.6994, "positions_Å": ["In 3.507 10.509 9.044", "In 9.353 10.252 9.942", "In 6.704 9.860 3.812", "In 9.966 6.703 11.363", "In 4.098 4.453 5.204", "In 11.214 3.989 10.287", "In 5.406 5.892 7.741", "In 4.635 1.365 10.442", "In 3.016 4.645 2.143", "In 3.249 11.133 1.174", "In 2.174 3.913 8.261", "In 11.440 7.575 1.557", "In 8.292 0.727 2.536", "In 12.358 3.911 1.400", "In 12.681 10.471 0.501", "In 6.466 3.322 3.362", "In 8.605 6.843 8.098", "In 12.276 7.393 8.414", "In 1.495 3.072 11.503", "In 6.890 12.350 8.613", "In 11.577 0.648 11.558", "In 6.196 3.386 0.108", "In 11.415 5.000 6.616", "In 1.510 9.913 6.417", "In 6.684 6.646 11.723", "In 1.843 8.367 2.511", "In 7.147 9.537 7.291", "In 10.217 3.291 3.740", "In 8.131 3.970 6.186", "In 2.230 0.684 6.224", "In 3.710 8.538 12.044", "In 4.801 0.622 3.892", "In 3.431 1.842 1.014", "In 7.892 4.171 9.970", "In 9.382 3.045 0.240", "In 8.902 9.334 0.346", "In 5.349 2.181 6.856", "In 7.985 0.423 11.553", "In 10.192 10.784 3.569", "In 1.529 11.919 3.651", "In 8.211 0.183 5.502", "In 11.684 0.577 5.366", "In 4.141 8.152 4.980", "In 6.347 10.315 11.094", "In 8.606 5.658 2.079", "In 10.655 10.144 6.905", "In 3.926 5.051 11.248", "In 5.283 6.713 2.059", "In 9.644 1.625 8.312", "In 0.633 6.783 11.768", "Ge 11.439 0.438 1.996", "Ge 2.671 7.309 9.083", "Ge 1.948 12.384 10.915", "Ge 6.356 11.308 1.338", "Ge 12.444 10.316 9.853", "Ge 4.593 11.372 6.289", "Ge 0.049 1.669 8.763", "Ge 8.477 7.229 4.695", "Ge 0.838 3.522 4.786", "Ge 11.622 7.713 4.623", "O 8.308 4.238 3.913", "O 1.290 10.439 2.250", "O 12.465 12.644 0.684", "O 3.421 11.996 4.806", "O 12.144 2.990 12.077", "O 4.044 4.109 7.356", "O 5.317 9.886 5.572", "O 11.066 10.944 8.889", "O 4.982 4.919 3.239", "O 9.511 7.151 0.775", "O 5.428 11.471 2.835", "O 7.439 9.973 1.768", "O 9.933 12.250 1.994", "O 4.702 2.272 2.651", "O 4.384 6.411 5.964", "O 12.253 4.106 3.734", "O 7.509 6.903 3.295", "O 2.277 8.989 4.698", "O 5.076 1.661 12.405", "O 5.286 8.371 3.296", "O 2.954 11.354 7.142", "O 4.177 4.045 0.468", "O 9.806 1.286 4.265", "O 10.116 7.055 3.885", "O 8.220 6.398 10.171", "O 6.647 7.586 7.732", "O 10.158 4.331 1.784", "O 8.643 6.148 6.052", "O 0.775 1.747 4.862", "O 1.942 11.147 12.199", "O 9.578 4.580 11.559", "O 8.761 0.185 9.515", "O 7.400 10.182 9.310", "O 1.693 3.237 1.292", "O 5.749 1.510 8.691", "O 2.331 1.167 11.989", "O 1.418 6.220 8.481", "O 5.138 10.943 0.142", "O 12.175 6.847 6.000", "O 11.288 2.144 2.086", "O 3.376 9.094 1.236", "O 7.191 4.779 8.000", "O 0.596 0.675 10.237", "O 5.608 0.097 5.977", "O 11.791 6.044 10.557", "O 3.068 6.672 2.453", "O 8.099 1.840 6.859", "O 11.632 1.264 7.389", "O 7.698 2.602 11.445", "O 8.426 11.005 11.766", "O 12.481 8.596 10.088", "O 11.184 1.763 9.807", "O 9.969 8.761 11.292", "O 1.888 5.123 11.630", "O 7.189 0.065 0.909", "O 10.210 3.611 5.859", "O 7.704 2.749 1.588", "O 1.660 1.701 7.927", "O 12.393 5.878 0.785", "O 0.467 8.410 0.512", "O 2.259 7.763 10.752", "O 6.861 5.522 0.912", "O 0.762 11.853 5.663", "O 3.716 2.025 5.530", "O 6.191 12.430 10.632", "O 4.106 6.311 9.366", "O 7.923 11.464 6.988", "O 9.606 3.656 8.862", "O 10.314 11.747 5.646", "O 2.821 8.701 8.011", "O 12.558 9.270 7.401", "O 3.244 3.231 10.139", "O 7.045 8.581 12.128", "O 6.090 3.624 5.530", "O 9.796 1.093 12.475", "O 10.735 9.645 1.687", "O 10.658 6.133 8.168", "O 11.839 11.109 11.353", "O 3.422 12.430 9.973", "O 9.336 8.876 7.911", "O 2.884 0.158 2.251", "O 8.173 11.452 3.889", "O 11.170 9.384 4.889", "O 4.686 6.777 12.522", "O 5.310 10.945 7.925", "O 0.658 4.114 6.455", "O 1.365 10.977 9.607", "O 12.688 7.594 3.251", "O 6.932 1.289 4.002", "O 12.132 12.337 3.417", "O 6.042 4.743 10.984", "O 8.030 8.851 5.196", "O 4.552 9.444 10.451", "O 2.315 4.211 4.148", "O 0.384 3.409 9.322"], "greatest_shear_stress_from_being_held_cubic_GPa": 1.3}, "network_in_r²SCAN": {"percent_of_atoms_by_their_number_of_bonds": {"In": {"4": 6, "5": 30, "6": 58, "7": 6}, "Ge": {"4": 70, "5": 30}, "O": {"2": 1, "3": 56, "4": 43}}, "bonds'_quartiles_Å": {"In–O": [2.117, 2.167, 2.257], "Ge–O": [1.75, 1.772, 1.811]}, "percent_of_linked_polyhedra_that_share": {"a corner": 72, "an edge": 27, "a face": 1}, "radius_of_a_cell's_widest_void_to_the_nuclei_Å": 2.5, "Bragg_strength": 0.18, "percent_of_crystal-like_atoms": 1, "mean_Bader_charges_e": {"In": 1.95, "Ge": 2.46, "O": -1.28}}, "edge_states_in_HSE06": {"highest_filled": {"atoms_that_it_is_spread_over": 7, "percent_on": {"In": 6, "Ge": 0, "O": 94}}, "lowest_empty": {"atoms_that_it_is_spread_over": 141, "percent_on": {"In": 43, "Ge": 5, "O": 53}}}, "warnings_on_these_values": ["permittivities: soft_polar_mode", "DD-PBE0's ε∞: coarse_field_mesh"], "values": {"gap, in eV": {"r²SCAN": 1.12, "TASK": 2.02, "HSE06": 2.08, "HISS": 3.01, "DD-PBE0": 2.87, "DD-RSH-CAM": 3.57}, "valence edge against a reference at the O atoms, in eV": {"r²SCAN": -10.25, "TASK": -10.75, "HSE06": -10.96, "HISS": -11.97, "DD-PBE0": -11.44, "DD-RSH-CAM": -12.15}, "conduction edge against a reference at the O atoms, in eV": {"r²SCAN": -9.13, "TASK": -8.73, "HSE06": -8.87, "HISS": -8.96, "DD-PBE0": -8.57, "DD-RSH-CAM": -8.58}, "electron's effective mass, in m₀": {"r²SCAN": 0.208, "TASK": 0.256, "HSE06": 0.228}, "optical permittivity ε∞": {"r²SCAN": 4.3, "DD-PBE0": 3.88}, "ions' part of the static permittivity": {"r²SCAN": 11.5}, "density, in g/cm³": {"r²SCAN": 6.48}, "mean In–O bond, in Å": {"r²SCAN": 2.194}, "mean Ge–O bond, in Å": {"r²SCAN": 1.791}, "mean number of bonds of In": {"r²SCAN": 5.64}, "mean number of bonds of Ge": {"r²SCAN": 4.3}, "mean number of bonds of O": {"r²SCAN": 3.42}}, "ageing_in_r²SCAN": {"trials": 345, "distinct_lower_forms_found,_summed_over_their_rounds": 0, "lower_forms_taken": 0, "each_cell's_fall_in_energy_eV": [0.0], "like_trials_afterwards_at_random_sites": 24, "falls_of_over_0.04_eV_in_those": []}, "note_on_the_runs": "A run of the ageing, or of its test, holds up to about 50 relaxations, of which only the longest gives the steps and atoms below. A figure in a warning there is one run's.", "run_times": ["anneals by molecular dynamics, and relaxations with a learned potential, and not DFT, 3 runs (155 atoms): 117 to 1,089 s each on one shared H100.", "r²SCAN relaxation of the atoms and the volume, in our DFT code (155 atoms): 192 s on 16 vCPUs (Intel Xeon).", "rough r²SCAN relaxations that age the cell, in our DFT code, 115 runs (154 to 156 atoms): 213 to 1,616 s each on 8 vCPUs (AMD EPYC, Intel Xeon).", "permittivities by perturbation theory, in r²SCAN and then DD-PBE0, in our DFT code (155 atoms): 76 s on one H100.", "single points in r²SCAN, TASK, HSE06, HISS, DD-PBE0, DD-RSH-CAM, with the search for lower states, in our DFT code (155 atoms): 179 s on one H100.", "effective masses by perturbation theory, in r²SCAN, TASK and HSE06, in our DFT code (155 atoms): 25 s on one H100.", "r²SCAN relaxations that test the cell's ageing, in our DFT code (156 atoms): 1,801 s on 16 vCPUs (AMD EPYC)."]}